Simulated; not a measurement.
{"formula": "ScPt2Si", "space_group": "Cmcm", "property": "Bader charges", "method": {"name": "r²SCAN, with Bader's analysis of the density", "program": "our DFT code", "known_error": "In our tests on over 100 crystals, our DFT code's and VASP's mean charges of an element differed by 0.01 e in the median, and by about 0.3 e at most, in perchlorates, where our DFT code's match a calculation with all the electrons."}, "notes": ["A Bader charge is not an oxidation state: in a salt it's usually smaller, and in an alloy it also counts how the atoms share the space.", "Our own script averages the atoms' charges, and gives any maximum of the density on a bond between two like atoms of a non-metal or metalloid to those atoms.", "Electrons between the atoms, as in an electride, count as an atom's unless the density has a maximum there.", "The values leave out spin–orbit coupling."], "structure": {"cell": {"a": 3.705, "b": 9.835, "c": 6.971}, "sites": [["Sc", "4c", 0, 0.049, 0.25], ["Pt", "8f", 0, 0.361, 0.0481], ["Si", "4c", 0, 0.7676, 0.25]], "relaxed_in": "r²SCAN", "starting_structure": "a calculated one from the Materials Project"}, "values": {"mean_charges_e": {"Sc": 1.7, "Pt": -1.28, "Si": 0.86}, "mean_basin_volumes_Å3": {"Sc": 10.2, "Pt": 21.4, "Si": 10.5}}, "ground_state": {"method": "r²SCAN", "program": "our DFT code", "energy_above_hull_meV_per_atom": 0, "magnetic_order": "none"}, "run_times": {"this_property": ["Our DFT code, r²SCAN single point with Bader charges (8 atoms, 750 k-points): 21 s on 4 vCPUs (AMD EPYC)."]}}